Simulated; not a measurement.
{"formula": "Mg4Pd3Cu", "space_group": "R-3m", "property": "Bader charges", "method": {"name": "r²SCAN, with Bader's analysis of the density", "program": "our DFT code", "known_error": "In our tests on over 100 crystals, our DFT code's and VASP's mean charges of an element differed by 0.01 e in the median, and by about 0.3 e at most, in perchlorates, where our DFT code's match a calculation with all the electrons."}, "notes": ["Sites are numbered by element in the order of the structure's list, and are given only where an element's atoms differ by 0.05 e or more.", "A Bader charge is not an oxidation state: in a salt it's usually smaller, and in an alloy it also counts how the atoms share the space.", "Our own script averages the atoms' charges, and gives any maximum of the density on a bond between two like atoms of a non-metal or metalloid to those atoms.", "Electrons between the atoms, as in an electride, count as an atom's unless the density has a maximum there."], "structure": {"cell": {"a": 4.452, "c": 21.854}, "sites": [["Mg", "6c", 0, 0, 0.1249], ["Mg", "6c", 0, 0, 0.3748], ["Pd", "3a", 0, 0, 0], ["Pd", "6c", 0, 0, 0.2488], ["Cu", "3b", 0, 0, 0.5]], "relaxed_in": "r²SCAN", "starting_structure": "a calculated one from the Alexandria database"}, "values": {"mean_charges_e": {"Mg": 1.58, "Pd": -1.74, "Cu": -1.08}, "charges_of_unlike_sites_e": {"Pd1": -1.63, "Pd2": -1.8}, "mean_basin_volumes_Å3": {"Mg": 5.6, "Pd": 27.0, "Cu": 21.6}}, "ground_state": {"method": "r²SCAN", "program": "our DFT code", "energy_above_hull_meV_per_atom": 20, "magnetic_order": "none"}, "run_times": {"this_property": ["Our DFT code, r²SCAN single point with Bader charges (8 atoms, 864 k-points): 18 s on 4 vCPUs (AMD EPYC)."]}}